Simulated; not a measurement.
{"formula": "Pb8Fe3F24", "space_group": "P-1", "property": "refractive index and optical absorption", "method": {"name": "r²SCAN+U by independent particles, moved to HSE06's gap, without excitons, local fields, phonons or spin–orbit coupling", "program": "dft", "known_error": "We have no test on magnets, and in our tests on 54 other crystals with direct gaps over 1.2 eV, it missed the refractive index measured below the gap by 3% on average."}, "notes": ["In a magnet one shift for all transitions is crude, and those within an ion's own shell, which colour many such crystals, are missing. If p, d or f levels of Pb form a band edge, spin–orbit coupling mixes them, which can brighten a weak or forbidden transition, though not one that parity forbids, and can shrink the spread between polarisations.", "The onsets share the error of HSE06's gap. In our tests on 44 magnetic insulators of 3d metals, HSE06 missed the measured gap, mostly an edge of absorption, by 0.7 eV on average, and was usually too wide.", "Coordinates of k are in the reciprocal axes of the conventional cell.", "The remaining notes are on the crystal's structure and ground state.", "In our tests on five chlorides and bromides, the gap in r²SCAN with a U was up to 1.5 eV too narrow. We have tested no fluoride, whose gap may be several eV too narrow.", "r²SCAN+U can choose the wrong magnetic order, or give one to a crystal that really has none."], "caution": "Some of these results are doubtful; see the notes after them.", "structure": {"cell": {"a": 5.61, "b": 9.4, "c": 10.405, "alpha": 74.82, "beta": 74.87, "gamma": 89.54}, "sites": [["Pb", "2i", 0.0882, 0.4359, 0.827], ["Pb", "2i", 0.1767, 0.8983, 0.6444], ["Pb", "2i", 0.2677, 0.3596, 0.4481], ["Pb", "2i", 0.3557, 0.829, 0.2608], ["Fe", "1a", 0, 0, 0], ["Fe", "2i", 0.4534, 0.2516, 0.0927], ["F", "2i", 0.0215, 0.875, 0.4498], ["F", "2i", 0.0367, 0.1402, 0.8165], ["F", "2i", 0.078, 0.6152, 0.3687], ["F", "2i", 0.109, 0.6423, 0.6422], ["F", "2i", 0.1709, 0.3695, 0.0852], ["F", "2i", 0.2677, 0.8751, 0.8991], ["F", "2i", 0.3009, 0.1076, 0.0285], ["F", "2i", 0.2925, 0.1374, 0.2821], ["F", "2i", 0.3984, 0.6241, 0.8247], ["F", "2i", 0.3833, 0.6573, 0.1], ["F", "2i", 0.4271, 0.391, 0.6428], ["F", "2i", 0.4851, 0.1325, 0.5437]], "relaxed_in": "r²SCAN+U (U = 2.5 eV on Fe)", "starting_structure": "a measured one from the Crystallography Open Database"}, "values": {"refractive_index_at_long_wavelengths": 1.81, "electronic_permittivity": 3.29, "refractive_index_at_589_nm": 1.85, "refractive_index_at_589_nm_by_polarisation": {"at 49° from c": 1.83, "at 47° from b": 1.86, "at 43° from a": 1.86}, "birefringence_at_long_wavelengths": 0.025, "birefringence_at_589_nm": 0.031, "abbe_number": null, "onset_of_direct_absorption_at_1_per_μm_eV": 3.35, "onset_above_band_gap_eV": 1.75, "onset_of_direct_absorption_at_10_per_μm_eV": 6.16, "direct_absorption_at_589_nm_per_μm": 0, "efficiency_of_an_ideal_solar_cell_0.5_μm_thick_by_direct_absorption_percent": 0.5}, "ground_state": {"method": "r²SCAN+U", "program": "dft", "energy_above_hull_meV_per_atom": 0, "magnetic_order": "ferrimagnetic", "kind_of_order_is_decided_in_this_method": false}, "notes_on_the_results": {"notes": ["Every transition is moved up by 0.53 eV, which makes the least direct gap 3.32 eV, as in HSE06. The band gap in HSE06 is 1.60 eV, and without a phonon or the flip of a spin nothing is absorbed between the two.", "The transition across r²SCAN+U's least direct gap, at the zone-boundary point k = (0, 0.5, 0.5), is forbidden or nearly so: its Kane energy 2|p|²/m is under 0.01 eV. No transition at that point up to 3.0 eV higher has a mean Kane energy of 1 eV.", "Some polarisation reaches 1 per μm at 3.33 eV, but from 3.81 to 4.06 eV none does, and only at 4.11 eV do they all. The first polarisation lies at 44° from b and the last at 20° from a, 31° apart. In between, the strongest absorption falls back to 0.01 per μm, at 3.50 eV.", "Up to 10 eV, the mean ε₂, smoothed by 0.1 eV, has peaks of 0.17 at 3.7 eV, 0.60 at 4.4 eV, 4.7 at 6.9 eV and 5.5 at 8.7 eV.", "The mean index rises by 0.0294 from 656 to 486 nm, for an Abbe number of 28.9, which doesn't count, since with the flip of a spin the crystal could absorb some of that light across its band gap.", "Sunlight (AM1.5G) offers 25.6 mA/cm² above the band gap of 1.60 eV, of which a film 500 nm thick on a mirror, with no reflection at its front, absorbs 0.4 by direct transitions. With only the radiative loss of a perfect absorber with that gap, a film's efficiency would be 0.5%.", "A weaker band lies below the main absorption, and the onset at 1 per μm may be either's.", "The remaining notes are on the crystal's structure and ground state.", "The magnetic order is undecided, since the lowest states are too close to rank with confidence."]}, "run_times": {"this_property": ["HSE06 single point with band energies (35 atoms, 16 k-points, bands at 4 k-points, spin-polarised): 91 s on 32 vCPUs (AMD EPYC).", "r²SCAN+U single point with independent-particle optics (35 atoms, 96 k-points, 290 bands, k·p interpolation between the k-points, spin-polarised): 3.4 min on 16 vCPUs (AMD EPYC).", "r²SCAN+U single point with independent-particle optics (35 atoms, 96 k-points, 1 k-point for the optics, 71 empty bands, spin-polarised): 5.0 min on 16 vCPUs (AMD EPYC).", "Together these used 3.0 vCPU-hours."]}}